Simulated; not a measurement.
{"formula": "Bi2Sn3Te6", "space_group": "R-3m", "property": "electronic permittivity and Born charges", "method": {"name": "HSE06 perturbation theory, with the ions held, on the structure from r²SCAN+rVV10", "program": "dft", "known_error": "In our tests of HSE06 on 19 crystals without moments, the electronic permittivity was typically 2% from the measured one, and at worst 35% too low."}, "notes": ["The structure's stability wasn't tested in HSE06.", "The remaining notes are on the crystal's structure and ground state.", "Without spin–orbit coupling, the gap in r²SCAN+rVV10 of a compound of Pb, Bi or Po can be far wider than the real one, as it is in PbTe and Bi₂Te₃.", "With spin–orbit coupling a gap in r²SCAN+rVV10 is usually too narrow, so it needn't be nearer the real one than the gap without."], "caution": "Some of these results are doubtful; see the notes after them.", "values": {"electronic_permittivity": null, "refractive_index": null, "principal_refractive_indices": null, "birefringence": null, "reflectance_below_the_gap": null, "electronic_polarisability_Å3_per_formula_unit": null, "electronic_permittivity_tensor": null, "born_charges_e": null}, "structure": {"cell": {"a": 4.439, "c": 64.201}, "sites": [["Bi", "6c", 0, 0, 0.4512], ["Sn", "3a", 0, 0, 0], ["Sn", "6c", 0, 0, 0.2756], ["Te", "6c", 0, 0, 0.0861], ["Te", "6c", 0, 0, 0.1893], ["Te", "6c", 0, 0, 0.3621]], "relaxed_in": "r²SCAN+rVV10", "starting_structure": "a calculated one, made by putting other elements into a structure from the Materials Project or the Crystallography Open Database and relaxing it with the learned potential PET-OMat"}, "ground_state": {"method": "r²SCAN+rVV10", "program": "dft", "energy_above_hull_meV_per_atom": 3, "magnetic_order": "none"}, "notes_on_the_results": {"notes": ["The numbers that follow are only as calculated, and are too unsure to count as results. The response to a field didn't converge with the k-points of our usual mesh, and no finer one was run.", "Electronic permittivity ε∞, with the ions held: 27.53 in the plane of a and b and 23.00 along c, with a mean of 26.02. Well below the gap and above the vibrations, the mean gives a refractive index of 5.101, and the birefringence is 0.451, with the lower index for a field along c.", "Born charges in e, as means over directions: Bi +7.11 (principal values +4.40, +8.47 and +8.47), Sn1 +6.61 (principal values +5.06, +7.38 and +7.38), Sn2 +6.48 (principal values +5.06, +7.19 and +7.19), Te1 −6.57 (principal values −7.12, −7.12 and −5.47), Te2 −3.84 (principal values −5.05, −5.05 and −1.41), Te3 −6.49 (principal values −7.18, −7.18 and −5.11).", "Where the gap without exact exchange is narrow or closed, as it is here, HSE06's electronic permittivity can be far off.", "Spin–orbit coupling closes the gap in r²SCAN+rVV10, so these values, which leave it out, may be far off.", "The remaining notes are on the crystal's structure and ground state.", "Spin–orbit coupling takes the ground state's density of states at the Fermi level from 0.00 to 0.04 per eV per atom."]}, "run_times": {"this_property": ["HSE06 single point (11 atoms, 25 k-points): 17 s on 16 vCPUs (AMD EPYC).", "HSE06 DFPT permittivity and Born charges with their ground state (11 atoms, 25 k-points): 12 min on 32 vCPUs (AMD EPYC).", "Together these used 6.2 vCPU-hours."]}}